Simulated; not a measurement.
{"formula": "AgFeP2O7", "space_group": "P2_1/c", "property": "dielectric response", "method": {"name": "r²SCAN+U (U = 2.5 eV on Fe) finite displacements for the vibrations and the Born charges, by forces and Berry phases, and HSE06 perturbation theory for the electronic permittivity, at 0 K, in its magnetic order", "program": "dft", "known_error": "In our tests of this method on magnetic insulators in which HSE06 gave a value, most of them with a U, the electronic permittivity was typically 5% from the measured one (12 crystals, whose mean errors reached 10%), and the static one typically 7% (15, many measured at room temperature, whose mean errors reached 21%)."}, "notes": ["Perturbation theory here doesn't take r²SCAN with spin, so the electronic permittivity is HSE06's, on the same structure.", "The indices and the reflectance, at normal incidence, hold well below the gap and above the vibrations, and the polarisability is by Clausius and Mossotti's relation. A single permittivity is a mean over directions, and the single index and the reflectance follow from the mean electronic permittivity. The principal indices are listed lowest first, and the birefringence is their spread.", "Tensors have x along a and y in the plane of a and b, and a Born tensor is that of the atom at its site's listed position, with a row for each direction of the field. An element's sites are numbered in the structure's order.", "The listed frequencies are harmonic, at Γ and transverse, with each degenerate set given once. Stability away from Γ wasn't calculated.", "The remaining notes are on the crystal's structure and ground state.", "In our tests on oxides, the gap in r²SCAN with a U missed measured ones by 0.5 eV on average, and was about as often too wide as too narrow.", "r²SCAN+U can choose the wrong magnetic order, or give one to a crystal that really has none."], "values": {"static_permittivity": 9.91, "electronic_permittivity": 3.3, "ionic_permittivity": 6.62, "refractive_index": 1.82, "principal_refractive_indices": [1.802, 1.818, 1.826], "birefringence": 0.024, "reflectance_below_the_gap": 0.084, "electronic_polarisability_Å3_per_formula_unit": 13.6, "static_permittivity_tensor": [[8.47, 0, 0.51], [0, 10.7, 0], [0.51, 0, 10.6]], "electronic_permittivity_tensor": [[3.27, 0, -0.04], [0, 3.3, 0], [-0.04, 0, 3.31]], "born_charges_e": [{"site": "Ag", "mean": 1.37, "tensor": [[1.54, 0.01, -0.08], [0.04, 1.35, 0.04], [-0.12, 0.15, 1.23]]}, {"site": "Fe", "mean": 4.06, "tensor": [[3.93, 0.03, -0.1], [-0.01, 4.08, -0.56], [0.13, 0.43, 4.17]]}, {"site": "P1", "mean": 3.98, "tensor": [[3.76, 0.46, 0.3], [0.56, 3.97, -0.42], [-0.08, -0.03, 4.2]]}, {"site": "P2", "mean": 4.12, "tensor": [[4.07, -0.22, -0.03], [-0.29, 3.98, 0.4], [-0.28, 0.17, 4.32]]}, {"site": "O1", "mean": -1.96, "tensor": [[-2.26, -0.82, -0.82], [-0.62, -1.73, -0.7], [-0.58, -0.69, -1.89]]}, {"site": "O2", "mean": -1.92, "tensor": [[-1.65, 0.25, 0.23], [0.24, -2.38, -0.79], [0.26, -0.6, -1.71]]}, {"site": "O3", "mean": -1.9, "tensor": [[-1.09, -0.13, 0.34], [-0.21, -1.87, 0.69], [0.39, 0.6, -2.72]]}, {"site": "O4", "mean": -1.95, "tensor": [[-1.08, 0.01, -0.18], [-0.05, -1.87, -0.74], [-0.2, -0.76, -2.9]]}, {"site": "O5", "mean": -2.03, "tensor": [[-2.07, -1.01, 0.76], [-0.99, -2.19, 0.8], [0.86, 0.71, -1.81]]}, {"site": "O6", "mean": -1.95, "tensor": [[-3.32, -0.3, -0.08], [-0.41, -1.37, -0.09], [-0.01, -0.07, -1.16]]}, {"site": "O7", "mean": -1.84, "tensor": [[-1.82, 0.36, -0.35], [0.39, -1.97, 0.71], [-0.36, 0.63, -1.72]]}], "infrared_active_frequencies_cm-1": [43, 45, 69, 73, 102, 109, 118, 134, 139, 140, 156, 165, 187, 201, 209, 212, 225, 232, 232, 238, 246, 264, 265, 282, 285, 294, 311, 332, 348, 353, 371, 385, 400, 414, 431, 472, 474, 495, 499, 522, 529, 540, 545, 574, 575, 598, 605, 712, 721, 922, 931, 1016, 1020, 1020, 1028, 1062, 1067, 1087, 1087, 1117, 1122, 1187, 1231], "permittivity_that_each_adds": [0.62, 0.45, 0.48, 0.14, 0.03, 0.04, 0.0, 0.08, 0.0, 0.06, 0.0, 0.06, 0.03, 0.24, 0.26, 0.04, 0.0, 0.04, 0.23, 0.5, 0.0, 0.12, 0.21, 0.14, 0.84, 0.01, 0.36, 0.0, 0.01, 0.09, 0.06, 0.0, 0.06, 0.03, 0.04, 0.0, 0.01, 0.27, 0.01, 0.0, 0.06, 0.02, 0.02, 0.01, 0.08, 0.02, 0.01, 0.05, 0.0, 0.16, 0.01, 0.02, 0.04, 0.11, 0.02, 0.05, 0.04, 0.02, 0.22, 0.04, 0.04, 0.02, 0.01], "other_optical_frequencies_cm-1": [39, 44, 59, 65, 77, 86, 99, 110, 122, 137, 138, 147, 149, 160, 160, 175, 180, 187, 203, 206, 217, 226, 245, 249, 264, 268, 278, 299, 300, 328, 345, 346, 366, 375, 392, 407, 427, 432, 474, 485, 501, 504, 519, 521, 542, 543, 558, 581, 607, 615, 730, 742, 925, 930, 1011, 1011, 1035, 1044, 1063, 1079, 1083, 1098, 1100, 1109, 1134, 1216], "highest_polar_longitudinal_frequency_cm-1": 1245}, "structure": {"cell": {"a": 7.362, "b": 8.016, "c": 9.606, "beta": 111.85}, "sites": [["Ag", "4e", 0.2009, 0.0259, 0.1841], ["Fe", "4e", 0.2405, 0.008, 0.7478], ["P", "4e", 0.1754, 0.7079, 0.9521], ["P", "4e", 0.4235, 0.2465, 0.0428], ["O", "4e", 0.0366, 0.5843, 0.8456], ["O", "4e", 0.141, 0.6114, 0.3962], ["O", "4e", 0.1879, 0.6973, 0.113], ["O", "4e", 0.311, 0.2094, 0.8785], ["O", "4e", 0.3133, 0.1336, 0.6028], ["O", "4e", 0.3821, 0.6536, 0.9446], ["O", "4e", 0.4887, 0.0892, 0.1393]], "relaxed_in": "r²SCAN+U (U = 2.5 eV on Fe)", "starting_structure": "a measured one from the Crystallography Open Database"}, "ground_state": {"method": "r²SCAN+U", "program": "dft", "energy_above_hull_meV_per_atom": 0, "magnetic_order": "antiferromagnetic"}, "notes_on_the_results": {"notes": ["Of the 6.62 that the ions add to the mean permittivity, 0.84 comes from the vibration at 285 cm⁻¹ (kinetic energy 51% Fe and 44% O) and 0.62 from that at 43 cm⁻¹ (80% Ag). The polar vibrations' mean frequency, weighted by what each adds and taken over inverse squares, is 94 cm⁻¹.", "The lowest optical vibration's kinetic energy is 92% Ag, and the highest one's 59% O and 41% P.", "The structure's symmetry forbids piezoelectricity.", "For comparison, the crystal was relaxed again and calculated wholly in PBEsol, with a U of 3.5 eV on Fe. Its volume there is 0.1% larger. Its gap on the k-mesh is then 1.66 eV. That gives a mean electronic permittivity of 4.15 and a static one of 12.5, with the lowest vibration at 29 cm⁻¹. That relaxation, and any run in PBEsol with phonons or Berry phases, count in this record's times, but not in its values."]}, "run_times": {"this_property": ["r²SCAN+U finite-difference Γ-point phonons with their ground state (44 atoms, 30 k-points, spin-polarised): 2.1 h on 16 vCPUs (AMD EPYC).", "r²SCAN+U single point with Berry-phase polarisation, 67 runs (44 atoms, 48 k-points, spin-polarised): 4.5 to 7.0 min each on 16 vCPUs (AMD EPYC), summing to 6.5 h.", "HSE06 single point (44 atoms, 12 k-points, spin-polarised): 86 s on 16 vCPUs (AMD EPYC).", "HSE06 DFPT permittivity and Born charges with their ground state (44 atoms, 12 k-points, spin-polarised): 39 min on 32 vCPUs (AMD EPYC).", "PBEsol+U single point, 2 runs (44 atoms, spin-polarised): 19 s (3×3×3 k-mesh) and 43 s (72 k-points) on 16 vCPUs (AMD EPYC).", "PBEsol+U relaxation (44 atoms, 3×3×3 k-mesh, spin-polarised, 8 steps): 52 s on 16 vCPUs (AMD EPYC).", "PBEsol+U single point with band energies, 3 runs (44 atoms, 72 k-points, spin-polarised): from 58 s (bands at 42 k-points) to 2.0 min (bands at 128 k-points) on 16 vCPUs (AMD EPYC), summing to 4.5 min.", "PBEsol+U DFPT Γ-point phonons, permittivity and Born charges with their ground state (44 atoms, 30 k-points, further k-points of its own for the field's response, spin-polarised): 12 min on 16 vCPUs (AMD EPYC).", "PBEsol+U DFPT Γ-point phonons with their ground state (44 atoms, 120 k-points, spin-polarised): 54 min on 16 vCPUs (AMD EPYC).", "Together these used 178 vCPU-hours."]}}